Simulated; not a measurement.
{"formula": "BaCa4Rh2", "space_group": "Ima2", "property": "relaxed structure and formation energy", "method": {"name": "r²SCAN", "program": "dft", "known_error": "On alloys and other crystals with few anions or none in our tests, it missed measured formation enthalpies by 0.05 eV per atom and volumes by 1.5% on average. Its competing phases and elements may have used any of our builds. Put on one zero, their energies agreed within 0.13 meV per atom in nine of ten, but about one magnetic run in fifty ended in another state."}, "notes": ["A learned potential took the relaxation's first steps, and DFT finished it. No distortion of lower symmetry was looked for, except any that an order of spins or orbitals brings, so the crystal may be unstable against one.", "The hull is built from a list of measured and predicted phases of these elements, in the same method. Most of those were relaxed by a learned potential and then loosely by DFT, which in a few left the potential's cell as it was.", "In our tests the cohesive energies of 22 transition metals missed by 0.4 eV per atom on average, and a compound carries its elements' errors in proportion.", "The states at the Fermi level are averaged over about 0.1 eV.", "A label such as Ca1 counts that element's sites, in the structure's order.", "The formation energy is relative to bcc Ba, fcc Ca and fcc Rh.", "Our list of phases has no other structure of this formula, so none was compared."], "values": {"formation_energy_eV_per_atom": -0.229, "energy_above_hull_meV_per_atom": 86, "cohesive_energy_eV_per_atom": 3.26, "band_gap_eV": 0.0, "states_at_fermi_level_per_eV_per_atom": 0.58, "unenhanced_sommerfeld_coefficient_mJ_per_K2_per_mol_of_atoms": 1.36, "density_g_per_cm3": 3.69, "volume_Å3_per_atom": 32.39, "magnetic_order": "none", "dimensions_of_bonding": 3, "is_polar": true, "nearest_neighbours_Å": {"Ca–Rh": 2.76, "Ba–Rh": 3.06}, "neighbours": {"Ba": "2 Rh at 3.06 Å (83° apart) and 5 Ca at 3.75 to 3.91 Å", "Ca1": "2 Rh at 2.76 Å (95° apart), 6 Ca at 3.55 to 3.87 Å and 2 Ba at 3.75 and 3.89 Å", "Ca2": "4 Rh (1 at 2.81, 1 at 2.88 and 2 at 3.09 Å), 3 Ca (1 at 3.65 and 2 at 3.74 Å) and 1 Ba at 3.77 Å", "Ca3": "3 Rh (2 at 2.79 and 1 at 3.51 Å, the nearest two 72° apart), 7 Ca at 3.55 to 4.02 Å and 1 Ba at 3.91 Å", "Rh1": "6 Ca (2 at 2.76, 2 at 3.09 and 2 at 3.51 Å) and 2 Ba at 3.06 Å", "Rh2": "6 Ca (4 at 2.79, 1 at 2.81 and 1 at 2.88 Å)"}, "shortest_distances_of_other_pairs_Å": {"Rh–Rh": 3.3}, "lowest_mixture_of_other_formulas": [{"formula": "Ca5Rh2", "space_group": "C2/c", "share_of_atoms": 0.792, "formation_energy_eV_per_atom": -0.333, "structure_is_from": "Alexandria"}, {"formula": "Ba3Rh", "space_group": "C2/m", "share_of_atoms": 0.191, "formation_energy_eV_per_atom": -0.224, "structure_is_by_analogy": true}, {"formula": "CaRh2", "space_group": "P6_3/mmc", "share_of_atoms": 0.018, "formation_energy_eV_per_atom": -0.448, "structure_is_by_analogy": true}], "energy_above_that_mixture_meV_per_atom": 86}, "structure": {"cell": {"a": 8.148, "b": 16.93, "c": 6.575}, "sites": [["Ba", "4b", 0.25, 0.109, 0], ["Ca", "4b", 0.25, 0.5062, -0.012], ["Ca", "4b", 0.25, 0.6137, 0.5073], ["Ca", "8c", 0.013, 0.6819, 0.9613], ["Rh", "4a", 0, 0, 0.2057], ["Rh", "4b", 0.25, 0.743, 0.2234]], "relaxed_in": "r²SCAN", "before_relaxation": {"source": "a calculated one from the Alexandria database", "space_group": "Ima2", "cell": {"a": 8.196, "b": 16.825, "c": 6.588}, "sites": [["Ba", "4b", 0.25, 0.1139, 0], ["Ca", "4b", 0.25, 0.5051, 0.0003], ["Ca", "4b", 0.25, 0.6115, 0.5137], ["Ca", "8c", 0.0123, 0.6798, 0.9619], ["Rh", "4a", 0, 0, 0.2173], ["Rh", "4b", 0.25, 0.7416, 0.2262]]}}, "notes_on_the_results": {"notes": ["No moments survive from a start with parallel spins."]}, "run_times": {"relaxation_and_ground_state": ["The learned potential PET-MAD, first guess at the structure, which DFT may not use (14 atoms): 20 s on 4 vCPUs (AMD EPYC).", "r²SCAN single point, 2 runs (14 atoms): 40 s (96 k-points, light settings) and 2.3 min (24 k-points, spin-polarised) on 4 vCPUs (Intel Xeon).", "r²SCAN single point, 2 runs (14 atoms): 26 s (96 k-points, spin-polarised, light settings) and 28 s (240 k-points) on 16 vCPUs (Intel Xeon).", "r²SCAN relaxation (14 atoms, 96 k-points, 5 steps): 30 s on 16 vCPUs (Intel Xeon).", "r²SCAN single point with band energies (14 atoms, 96 k-points, bands at 108 k-points): 61 s on 16 vCPUs (Intel Xeon).", "Together these used 52 vCPU-minutes."]}}